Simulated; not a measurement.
{"formula": "Mn6CoIr", "space_group": "Amm2", "property": "plasma frequency and Fermi velocity", "method": {"name": "r²SCAN", "program": "The DFT code and BoltzTraP2 26.3.1", "known_error": "In our tests on 28 metals, its plasma frequencies missed the measured ones by 13% in the median and were mostly too high, most of all in the magnets Fe and FeSn, at 1.7 and 2.6 times the measured."}, "notes": ["BoltzTraP2 interpolated the bands from 310 irreducible k-points. The sums over the Fermi surface are at 300 K, without spin–orbit coupling. The plasma frequency is Drude's, unscreened. All electrons are taken to have one mean free path λ, which isn't calculated. Correlations that make electrons heavier are left out.", "These are the figures of the magnetic order that is given, and can change much with that order.", "The remaining notes are on the crystal's structure and ground state.", "r²SCAN puts the magnetic metals Cr, Fe and Co too low in energy beside many of their compounds, so one that has been made can seem unstable, most of all where that element is among its competing phases.", "r²SCAN can give a metal moments that are too large, or that the real one lacks, and can choose the wrong order.", "r²SCAN's large moments on Mn made several metals' volumes over 5% too large in our tests."], "caution": "The crystal's structure or ground state is in some doubt; see the notes after the results.", "values": {"plasma_frequency_eV": 2.61, "rms_fermi_velocity_1e5_m_per_s": 2.78, "resistivity_times_mean_free_path_1e-16_ohm_m2": 21.7, "lowest_plasma_frequency_eV": 2.0, "highest_plasma_frequency_eV": 3.4, "resistivity_times_mean_free_path_along_best_axis_1e-16_ohm_m2": 13.9, "resistivity_times_mean_free_path_along_worst_axis_1e-16_ohm_m2": 38.6, "spin_polarisation_of_current_percent": 33}, "structure": {"cell": {"a": 4.354, "b": 5.634, "c": 8.869}, "sites": [["Mn", "2a", 0, 0, 0], ["Mn", "2b", 0.5, 0, 0.3161], ["Mn", "4d", 0, 0.2411, 0.2645], ["Mn", "4e", 0.5, 0.2493, 0.5538], ["Co", "2a", 0, 0, 0.5257], ["Ir", "2b", 0.5, 0, 0.7992]], "relaxed_in": "r²SCAN", "starting_structure": "a calculated one from the Open Quantum Materials Database"}, "ground_state": {"method": "r²SCAN", "program": "dft", "energy_above_hull_meV_per_atom": 46, "magnetic_order": "ferrimagnetic", "kind_of_order_is_decided_in_this_method": false}, "notes_on_the_results": {"notes": ["The plasma frequency is 3.40 eV along a, 2.22 along b and 2.00 along c, with a root mean square of 2.61.", "The resistivity times λ is 13.9 × 10⁻¹⁶ Ω m² along a, 24.7 along b and 38.6 along c, with a harmonic mean of 21.7.", "The mean plasma frequency is 2.13 eV for the majority spin and 1.51 eV for the minority spin, which add in squares. In these sums the two spins have 0.25 and 0.21 states per eV and atom, with root-mean-square velocities of 3.08 and 2.38 × 10⁵ m/s. With one relaxation time, the current's spin polarisation is 33%, in favour of the majority spin.", "The remaining notes are on the crystal's structure and ground state.", "The crystal's relaxation began in space group P-6m2 with 8 atoms in the primitive cell, and didn't keep that symmetry.", "The magnetic order is undecided, since the runs disagree on how the lowest states rank.", "A non-collinear magnetic order, of which none was calculated, is likely to be lower."]}, "run_times": {"this_property": ["r²SCAN single point with band energies, 3 runs (8 atoms, 768 k-points, spin-polarised): from 42 s (bands at 120 k-points) to 44 s (bands at 320 k-points) on 16 vCPUs (Intel Xeon), summing to 2.1 min.", "BoltzTraP2, band interpolation and Boltzmann transport, 2 runs (8 atoms): 8 s (11 bands, 120 irreducible k-points) and 8 s (12 bands, 310 irreducible k-points) on 4 vCPUs (AMD EPYC).", "Together these used 35 vCPU-minutes."]}}